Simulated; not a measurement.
{"material": "amorphous SiO₂/largely crystalline HfO₂ with an oxide layer of 75% Ga and 25% W", "family": "dipole layers between amorphous silica and largely crystalline hafnia", "design": {"dopant": "W", "codopant": "Ga", "share": 75}, "added_cations_1e14_per_cm2": {"Ga": 5.44, "W": 1.81}, "method": "Learned potentials made this structure. NEP89 quenched the two films, and PET-MAD relaxed them, and then, with every mass set to 25 u, melted the middle of the stack at 5000 K, held it at 3200 K for 4.5 ps, cooled it to 1400 K in 9 ps and then to 100 K, and relaxed it. r²SCAN at 500 eV (PAW, Γ point, dipole correction) then relaxed it for up to 12 steps, towards 0.12 eV/Å. Atoms tagged 0 stayed where the potentials put them, and those tagged 2 moved as one body. The undoped stacks' and crystalline oxides' values were calculated beforehand in the DFT code, with the same PAW files. A threshold shift is the vacuum step of a blank, which is the same stack with a layer of HfO₂, less this stack's.", "check_against_measurements": "This method missed its check: for six elements, differences between mean shifts were 0.32 V off, where 0.25 was allowed and predicting no change gives 0.44. That supports a large change's direction, and not its size. The other quantities are unchecked. No measured shift was compared for Ga. No measured shift was compared for W.", "limits": "There is no silicon channel, gate metal or fixed charge, and the layer was put at the interface by hand. The potentials have no explicit long-range electrostatics. PET-MAD's energies favour large dipoles more than r²SCAN's do, so it probably exaggerates differences between layers. The slab's free faces can set its gap. The melt's height is fixed by an assumed volume for each oxide, which the added thickness mostly repeats.", "note": "This is one small glass. Its step scatters from glass to glass by 0.6 to 1.2 V, depending on the layer, so only the mean of many is a prediction. A state's shares are as the DFT code divides it among the atoms, and another division would give other shares.", "zero_of_the_shifts": "The blank only adds HfO₂ to HfO₂, which should shift nothing, yet its vacuum step lies 0.26 ± 0.05 V from that of the stack with no layer, for an unknown cause. So the zero of these shifts is unsure by about that much, and those from the blank were mostly more negative than the measured ones.", "threshold_shift_of_all_cells_V": {"mean": 0.185, "standard_error": 0.071, "cells": 127, "mean_from_the_stack_with_no_layer": 0.453}, "r2SCAN": {"vacuum_step_hafnia_less_silica_eV": -1.689, "slab_gap_eV": 3.13, "highest_filled_state_shares": {"O": 0.95, "Si": 0.0, "Hf": 0.04, "W": 0.0, "Ga": 0.01}, "lowest_empty_state_shares": {"O": 0.41, "Si": 0.01, "Hf": 0.02, "W": 0.54, "Ga": 0.02}, "threshold_shift_V": 0.32, "largest_force_left_eV_per_angstrom": 0.086, "dopants": {"Ga": {"effective_coordination_number": 4.03, "oxygen_bond_angstrom": 1.873, "share_of_its_oxygens_on_Si": 0.14, "share_of_its_oxygens_on_Hf": 0.67}, "W": {"effective_coordination_number": 4.31, "oxygen_bond_angstrom": 1.833, "share_of_its_oxygens_on_Si": 0.22, "share_of_its_oxygens_on_Hf": 0.22}}, "Si_O_Si_bridges": 45, "oxygens_on_one_Si": 6, "O_O_bonds": 0}, "structure_from_the_learned_potentials": {"cell_angstrom": [10.5, 10.5, 29.0], "elements": "O O Si O O O O Si Si O O Si O O O Si O O Si Si Si O O Si O O O Si O O Si Si O O O O O Si Si O O O Si Si O O Si O O Si O O O O O O O O O Si O Si Si O O O O Si Si O O Si Hf O O O Hf Hf O O O Hf O Hf O Hf Hf O O Hf Hf O O O O Hf O O O O Hf Hf O Hf Hf O O O O O O O O O Hf Hf Hf Hf O O O O O Hf O O Hf O O O O Hf O O O Hf Hf O O O Hf O O O W Ga Ga O O W O O O O Ga O Ga O O O O Ga O O O Ga O", "tags": "10001011101011000110110111110011001110110101000100010101111001010000100011221212111121222222212221121212211211221112122212211111111212221122122111111111111111111111111", "positions_angstrom": [[9.93, 3.333, 9.898], [0.514, 7.755, 7.978], [7.578, 5.099, 6.016], [5.448, 2.96, 7.37], [10.115, 1.141, 11.269], [6.96, 9.418, 5.799], [8.767, 7.563, 12.226], [9.449, 4.745, 10.571], [2.536, 0.619, 9.322], [1.35, 4.02, 5.432], [1.602, 9.563, 12.998], [0.034, 3.964, 6.416], [1.278, 1.624, 9.224], [4.139, 9.539, 12.542], [3.249, 5.728, 5.662], [6.077, 6.374, 8.27], [7.47, 6.648, 5.442], [9.702, 5.995, 9.575], [10.267, 1.732, 9.756], [3.808, 7.034, 6.426], [7.358, 3.824, 12.389], [7.883, 4.488, 10.965], [5.039, 7.69, 5.597], [8.636, 0.98, 11.922], [0.808, 7.189, 12.135], [7.765, 0.654, 10.609], [6.552, 2.696, 9.653], [5.87, 4.128, 10.235], [6.71, 7.757, 7.703], [0.316, 5.029, 7.608], [6.534, 1.066, 9.634], [2.708, 9.381, 11.823], [4.504, 6.445, 7.8], [2.979, 3.756, 7.503], [8.148, 2.406, 12.586], [2.558, 0.14, 10.845], [9.942, 5.129, 12.087], [4.164, 3.02, 8.327], [9.971, 6.619, 12.814], [8.597, 10.213, 12.952], [4.05, 3.232, 5.179], [1.732, 6.061, 9.754], [5.555, 2.891, 5.764], [7.84, 8.746, 12.826], [9.461, 0.794, 8.61], [3.743, 1.508, 8.736], [9.966, 0.881, 7.08], [5.309, 0.388, 10.498], [0.534, 10.145, 6.768], [2.902, 4.169, 5.912], [2.411, 9.718, 8.507], [6.077, 5.731, 9.769], [6.595, 4.036, 5.252], [5.808, 3.867, 11.879], [0.008, 2.388, 6.804], [5.753, 0.846, 13.12], [6.58, 9.037, 11.858], [2.769, 5.505, 12.268], [2.852, 7.978, 11.034], [0.559, 6.25, 8.618], [9.084, 4.483, 5.85], [5.471, 10.206, 11.963], [1.488, 8.949, 7.422], [4.364, 3.892, 9.661], [8.576, 0.774, 6.27], [6.12, 1.372, 5.589], [6.996, 5.216, 7.551], [7.029, 0.372, 6.525], [2.058, 6.585, 11.29], [2.605, 8.134, 6.536], [6.599, 0.377, 8.149], [6.583, 7.89, 6.078], [1.77, 1.896, 18.509], [2.93, 8.968, 20.119], [6.518, 5.486, 23.813], [1.599, 0.238, 22.007], [4.279, 3.941, 19.728], [2.71, 8.985, 22.289], [0.783, 8.906, 16.301], [9.376, 3.736, 21.808], [3.275, 3.442, 18.04], [9.6, 7.35, 16.392], [5.469, 2.24, 19.677], [7.083, 2.03, 18.464], [4.076, 1.988, 23.777], [1.638, 8.875, 18.43], [0.123, 0.235, 23.394], [4.129, 0.239, 21.813], [9.324, 1.988, 23.768], [2.713, 1.988, 22.298], [7.96, 5.485, 22.285], [9.323, 5.491, 23.764], [6.519, 8.981, 23.813], [2.956, 1.939, 20.155], [1.267, 1.986, 23.821], [5.374, 0.232, 23.398], [4.126, 3.735, 21.814], [3.132, 7.441, 17.98], [0.25, 0.81, 15.252], [6.845, 3.734, 22.006], [4.228, 7.146, 19.689], [5.373, 7.233, 23.391], [9.964, 6.726, 14.445], [5.374, 3.734, 23.399], [7.962, 1.985, 22.291], [5.346, 5.536, 19.286], [0.481, 0.247, 18.103], [1.596, 3.736, 22.008], [5.276, 5.881, 15.098], [5.466, 8.822, 19.591], [9.373, 7.235, 21.802], [6.846, 0.234, 22.003], [2.954, 5.497, 20.223], [5.694, 8.027, 16.945], [4.095, 7.142, 16.137], [0.121, 3.736, 23.396], [6.922, 9.018, 18.079], [2.71, 5.488, 22.291], [1.266, 5.488, 23.815], [9.378, 0.24, 21.806], [8.797, 5.446, 20.162], [4.124, 7.233, 21.807], [6.518, 1.982, 23.817], [4.42, 0.208, 19.585], [8.157, 1.839, 20.224], [0.224, 8.992, 19.873], [9.595, 0.286, 19.726], [6.307, 3.304, 16.954], [3.305, 8.556, 15.138], [7.91, 5.597, 15.978], [3.564, 2.322, 12.486], [0.121, 7.235, 23.388], [8.19, 9.073, 20.035], [1.593, 7.236, 21.996], [4.076, 8.984, 23.763], [7.96, 8.985, 22.283], [1.947, 9.908, 14.855], [0.173, 2.227, 19.693], [6.844, 7.235, 21.996], [1.268, 8.983, 23.813], [9.398, 7.309, 19.644], [9.325, 8.986, 23.759], [4.074, 5.488, 23.769], [3.42, 0.869, 14.85], [7.315, 3.856, 15.583], [6.864, 6.472, 14.568], [9.825, 10.422, 16.587], [8.795, 2.892, 15.49], [5.875, 0.319, 18.103], [4.441, 2.027, 13.9], [2.525, 5.671, 15.641], [0.886, 3.754, 14.017], [7.255, 8.158, 14.216], [0.271, 7.15, 18.092], [0.204, 2.664, 15.219], [8.432, 0.42, 17.991], [9.296, 3.626, 19.838], [3.584, 3.517, 14.817], [2.946, 0.175, 18.172], [6.134, 2.954, 14.454], [8.643, 9.068, 16.28], [2.697, 4.023, 16.421], [1.183, 2.964, 16.787], [8.508, 3.424, 18.214], [8.225, 7.351, 18.037], [2.37, 4.774, 13.87], [7.566, 4.831, 13.671]]}, "structure_after_r2SCAN": {"cell_angstrom": [10.5, 10.5, 29.0], "elements": "O O Si O O O O Si Si O O Si O O O Si O O Si Si Si O O Si O O O Si O O Si Si O O O O O Si Si O O O Si Si O O Si O O Si O O O O O O O O O Si O Si Si O O O O Si Si O O Si Hf O O O Hf Hf O O O Hf O Hf O Hf Hf O O Hf Hf O O O O Hf O O O O Hf Hf O Hf Hf O O O O O O O O O Hf Hf Hf Hf O O O O O Hf O O Hf O O O O Hf O O O Hf Hf O O O Hf O O O W Ga Ga O O W O O O O Ga O Ga O O O O Ga O O O Ga O", "tags": "10001011101011000110110111110011001110110101000100010101111001010000100011221212111121222222212221121212211211221112122212211111111212221122122111111111111111111111111", "positions_angstrom": [[9.943, 3.32, 9.83], [0.514, 7.755, 7.978], [7.578, 5.099, 6.016], [5.448, 2.96, 7.37], [10.202, 1.125, 11.231], [6.96, 9.418, 5.799], [8.928, 7.537, 12.172], [9.492, 4.72, 10.53], [2.554, 0.61, 9.319], [1.35, 4.02, 5.432], [1.808, 9.417, 12.966], [0.034, 3.964, 6.416], [1.302, 1.612, 9.199], [4.288, 9.502, 12.48], [3.249, 5.728, 5.662], [6.077, 6.374, 8.27], [7.47, 6.648, 5.442], [9.725, 6.004, 9.574], [10.297, 1.728, 9.725], [3.808, 7.034, 6.426], [7.443, 3.8, 12.371], [7.933, 4.492, 10.943], [5.039, 7.69, 5.597], [8.726, 0.965, 11.88], [0.946, 7.164, 11.955], [7.823, 0.648, 10.588], [6.601, 2.698, 9.645], [5.911, 4.124, 10.23], [6.71, 7.757, 7.703], [0.316, 5.029, 7.608], [6.59, 1.072, 9.622], [2.866, 9.325, 11.739], [4.504, 6.445, 7.8], [2.979, 3.756, 7.503], [8.274, 2.404, 12.509], [2.624, 0.12, 10.836], [10.08, 5.08, 12.008], [4.164, 3.02, 8.327], [10.149, 6.58, 12.685], [8.723, 10.189, 12.895], [4.05, 3.232, 5.179], [1.81, 6.036, 9.653], [5.555, 2.891, 5.764], [7.991, 8.718, 12.76], [9.461, 0.794, 8.61], [3.743, 1.508, 8.736], [9.966, 0.881, 7.08], [5.382, 0.35, 10.458], [0.534, 10.145, 6.768], [2.902, 4.169, 5.912], [2.411, 9.718, 8.507], [6.092, 5.731, 9.772], [6.595, 4.036, 5.252], [5.881, 3.858, 11.884], [0.008, 2.388, 6.804], [5.975, 0.792, 13.028], [6.728, 8.974, 11.783], [2.956, 5.517, 12.147], [3.032, 7.95, 10.909], [0.559, 6.25, 8.618], [9.084, 4.483, 5.85], [5.628, 10.149, 11.896], [1.488, 8.949, 7.422], [4.402, 3.873, 9.669], [8.576, 0.774, 6.27], [6.12, 1.372, 5.589], [6.996, 5.216, 7.551], [7.029, 0.372, 6.525], [2.218, 6.565, 11.155], [2.605, 8.134, 6.536], [6.599, 0.377, 8.149], [6.583, 7.89, 6.078], [2.273, 1.781, 18.312], [3.454, 8.846, 19.942], [7.076, 5.35, 23.627], [2.157, 0.102, 21.821], [4.796, 3.807, 19.525], [3.268, 8.849, 22.103], [1.187, 8.812, 16.147], [9.934, 3.6, 21.622], [3.737, 3.356, 17.844], [10.045, 7.244, 16.254], [5.987, 2.112, 19.504], [7.59, 1.904, 18.285], [4.634, 1.852, 23.591], [2.13, 8.76, 18.284], [0.682, 0.099, 23.208], [4.687, 0.103, 21.627], [9.883, 1.852, 23.582], [3.271, 1.852, 22.112], [8.518, 5.349, 22.099], [9.881, 5.355, 23.578], [7.078, 8.845, 23.627], [3.479, 1.809, 19.951], [1.825, 1.85, 23.635], [5.933, 0.096, 23.212], [4.685, 3.599, 21.628], [3.595, 7.301, 17.845], [0.638, 0.758, 15.141], [7.404, 3.597, 21.82], [4.762, 7.007, 19.508], [5.932, 7.097, 23.205], [10.248, 6.656, 14.307], [5.932, 3.598, 23.213], [8.52, 1.849, 22.104], [5.872, 5.4, 19.104], [0.979, 0.123, 17.936], [2.155, 3.6, 21.821], [5.633, 5.735, 15.049], [5.982, 8.689, 19.419], [9.932, 7.099, 21.616], [7.404, 0.098, 21.817], [3.491, 5.363, 20.04], [6.138, 7.872, 16.809], [4.476, 7.069, 16.005], [0.68, 3.6, 23.21], [7.401, 8.879, 17.891], [3.268, 5.352, 22.105], [1.824, 5.352, 23.629], [9.936, 0.104, 21.62], [9.33, 5.309, 19.973], [4.682, 7.097, 21.621], [7.077, 1.846, 23.631], [4.923, 0.086, 19.394], [8.673, 1.693, 20.039], [0.744, 8.873, 19.722], [10.104, 0.161, 19.551], [6.712, 3.181, 16.855], [3.724, 8.538, 15.057], [8.271, 5.52, 15.89], [3.75, 2.189, 12.353], [0.679, 7.099, 23.202], [8.715, 8.955, 19.857], [2.151, 7.1, 21.81], [4.634, 8.848, 23.577], [8.518, 8.848, 22.097], [2.337, 9.853, 14.749], [0.692, 2.106, 19.513], [7.402, 7.099, 21.81], [1.826, 8.846, 23.627], [9.905, 7.184, 19.469], [9.884, 8.85, 23.572], [4.633, 5.352, 23.582], [3.74, 0.879, 14.779], [7.643, 3.808, 15.458], [7.194, 6.444, 14.548], [10.251, 10.304, 16.442], [9.116, 2.833, 15.319], [6.375, 0.189, 17.926], [4.688, 2.025, 13.748], [2.839, 5.665, 15.521], [1.137, 3.752, 13.932], [7.414, 8.15, 14.156], [0.762, 7.025, 17.934], [0.534, 2.608, 15.13], [8.936, 0.307, 17.812], [9.829, 3.501, 19.644], [3.869, 3.539, 14.62], [3.444, 0.046, 17.983], [6.434, 2.942, 14.314], [9.059, 8.943, 16.117], [3.063, 3.999, 16.277], [1.587, 2.901, 16.656], [9.019, 3.285, 18.037], [8.704, 7.218, 17.887], [2.601, 4.782, 13.75], [7.801, 4.839, 13.591]]}, "run_times": ["melt and quench of 2 cells with the learned potential PET-MAD, 64 runs (167 atoms): 2,090 to 6,713 s each on 4 vCPUs (AMD EPYC, Intel Xeon).", "r²SCAN relaxation, 127 runs (167 atoms): 114 to 1,337 s each on 16 vCPUs (AMD EPYC, Intel Xeon).", "HSE06 single point, 4 runs (167 atoms): 432 to 1,443 s each on 16 vCPUs (AMD EPYC, Intel Xeon)."]}